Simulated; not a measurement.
{"formula": "CaMg2N2", "space_group": "P-3m1", "property": "surface energy and band edges", "of": {"face": "(1 0 -1 2)", "termination": "half a plane of Ca, with Mg at 0.11 Å beneath it as cut"}, "method": {"name": "r²SCAN on a slab, with HSE06 for the band edges that are marked so", "program": "dft", "known_error": "In our tests on ten faces, ionisation energies were on average 0.4 eV off in HSE06 and 0.8 in r²SCAN, and up to 1.1 and 1.7 too low (MgO), and seven faces' affinities 0.3 and 0.4 eV off on average, and up to 0.9 and 1.2; the surface energy is untested."}, "notes": ["The band edges are the crystal's own, and leave out the face's states in the gap.", "The cut leaves half of one plane on each side, and a face that ends in a whole plane can have very different values.", "The cut breaks 16.5 Ca–N (2.60 Å) and 6.6 Mg–N (2.11 Å) bonds per nm², for the two new faces together.", "The slab is bare and stoichiometric. A learned potential (PET-OMat) chose its cut and starting positions, from which r²SCAN relaxed it, with its middle held. A reconstruction may have been missed.", "The remaining notes are on the crystal's structure and ground state.", "The gap in r²SCAN is typically 20 to 30% too narrow, by our tests."], "caution": "Some of these results are doubtful; see the notes after them.", "structure": {"cell": {"a": 3.53, "c": 6.056}, "sites": [["Ca", "1a", 0, 0, 0], ["Mg", "2d", "1/3", "2/3", 0.3598], ["N", "2d", "1/3", "2/3", 0.7331]], "relaxed_in": "r²SCAN", "starting_structure": "a calculated one from the Materials Project", "slab": {"atoms": 90, "thickness_A": 19.4, "surface_cell": {"a": 7.06, "b": 8.61, "gamma": 90.0}}}, "values": {"surface_energy_J_per_m2": 1.25, "ionisation_energy_eV": 2.71, "electron_affinity_eV": -0.06, "ionisation_energy_hse06_eV": 2.97, "electron_affinity_hse06_eV": -0.29, "gap_at_face_eV": 1.23, "empty_surface_states_below_conduction_bottom_eV": 1.54, "tensile_surface_stress_averaged_over_directions_N_per_m": 0.8, "outer_atoms_move_out_from_slab_middle_A": {"Ca": -0.06}}, "ground_state": {"method": "r²SCAN", "program": "dft", "energy_above_hull_meV_per_atom": 0, "magnetic_order": "none"}, "notes_on_the_results": {"notes": ["The lowest of the face's empty states lies only 1.48 eV under the vacuum level, and so may reach well outside the face.", "Another cut of this face gives 1.36 J/m²."]}, "run_times": {"this_property": ["The learned potential PET-OMat, first guess at the structure, which DFT may not use (5 atoms): 9 s on 4 vCPUs (Intel Xeon).", "The learned potential PET-OMat, screening and relaxations of candidate slabs, 3 runs (at most 128 atoms): from 25 s (1 face) to 2.5 min (12 faces) on 16 vCPUs, summing to 3.5 min.", "r²SCAN relaxation in a fixed cell, 2 runs (25 k-points, cell with vacuum): 5 s (15 atoms, 4 steps) and 9 s (20 atoms, 2 steps) on 4 vCPUs (AMD EPYC).", "r²SCAN relaxation in a fixed cell, 6 runs (cell with vacuum): from 13 s (40 atoms, 15 k-points, 3 steps) to 52 s (90 atoms, 6 k-points, 5 steps) on 16 vCPUs (AMD EPYC), summing to 2.3 min.", "r²SCAN single point, 11 runs: from 3 s (5 atoms, 144 k-points) to 30 s (30 atoms, 18 k-points, cell with vacuum) on 4 vCPUs, summing to 2.3 min.", "r²SCAN single point, 5 runs (cell with vacuum): from 15 s (40 atoms, 18 k-points) to 42 s (60 atoms, 9 k-points) on 16 vCPUs, summing to 2.2 min.", "r²SCAN single point with band energies, 3 runs: from 4 s (5 atoms, 144 k-points, bands at 1 k-point) to 26 s (20 atoms, 36 k-points, bands at 19 k-points, cell with vacuum) on 4 vCPUs (AMD EPYC), summing to 36 s.", "r²SCAN single point with band energies, 3 runs (cell with vacuum): from 28 s (40 atoms, 18 k-points, bands at 31 k-points) to 79 s (90 atoms, 9 k-points, bands at 20 k-points) on 16 vCPUs (AMD EPYC), summing to 2.4 min.", "HSE06 single point with band energies (5 atoms, 196 k-points, bands at 2 k-points): 12 s on 16 vCPUs (Intel Xeon).", "HSE06 single point, 4 runs (cell with vacuum): from 28 s (15 atoms, 16 k-points) to 55 min (60 atoms, 4 k-points) on 16 vCPUs (AMD EPYC), summing to 63 min.", "Together these used 20 vCPU-hours.", "These runs were for 4 cuts of its faces together."]}}